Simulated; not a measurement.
{"property": "capture of carriers at a defect's level", "host": "monoclinic HfO₂", "formula": "HfO2", "space_group": "P2_1/c", "defect": "an interstitial Mo", "symbol": "Mo_i", "level": "(+5/+4)", "series": ["Capture at the levels of Mo_i in monoclinic HfO₂", "Capture at the (+5/+4) level of Mo_i in monoclinic HfO₂, alone and with a neighbouring defect", "Capture at the (+5/+4) level of interstitials in monoclinic HfO₂", "Capture at the (+5/+4) level of interstitial Mo, in several hosts"], "method": "Every value is calculated by DFT, and not measured, in our plane-wave PAW DFT code. Each is under its method's name: the screened hybrid HSE06; DD-r²SCAN, which is r²SCAN with a share of 1/ε∞ = 0.22 of unscreened exact exchange; the middle-range hybrid HISS; or plain r²SCAN, whose gap is too narrow. The cell has 144 sites, on r²SCAN's lattice, with one mean-value k-point and smooth cutoffs centred on 510 eV (HSE06 and HISS) and 540 eV (DD-r²SCAN and r²SCAN). Each charge's start came from a search of many sites, shapes and spins in r²SCAN and HSE06. HSE06 relaxed those starts. To find two states that a downhill path joins, one charge's structure is then given the other charge and relaxed. Each method relaxed both states at those spins, and followed each along the line through the minima, with closed shells kept unpolarised. Lower electronic states were searched for at both minima's structures, and not at the other points. The points take a looser SCF tolerance than the default, which moved a test's energy by under 0.2 meV. Where the carrier leaves its orbital on the defect, the difference of the two curves is extended as a straight line. Levels have Kumagai and Oba's correction (Phys. Rev. B 89, 195205), and count from that method's own band edges. The ions beyond the cell are added, as a second vibration that a point charge displaces, to the relaxation energies, Huang–Rhys factors, light, barriers and cross-sections. Cross-sections follow Alkauskas, Yan and Van de Walle (Phys. Rev. B 90, 075202), on each method's anharmonic curves. All take HSE06's electron–phonon coupling with the bands within 26 meV of the edge, uncorrected for the cell's charge, and a point charge's Sommerfeld factor at HSE06's harmonic mean mass. That analysis is by our own code. There is no spin–orbit coupling, dispersion term, vibrational entropy or narrowing of the gap by vibrations.", "lab_check": {"result": "This kind missed most of the marks that were set before it was compared with measurements. Only its levels passed. The figures are HSE06's, mostly for Si, Ge and GaN, and no gate oxide or silicon nitride was checked.", "levels": "Passed in HSE06 and DD-r²SCAN, and missed in the other two. 55 of 57 were found, and missed by 0.13 eV on average (10% of the gap), and by up to 0.67. DD-r²SCAN's missed by 0.13, HISS's by 0.18 and r²SCAN's by 0.28. Differences within a host missed by 0.14 eV, which is 90% of their mean size, though those over 0.2 eV had the right sign in 93% of pairs. The only three in oxides (Ga₂O₃ and ZnO) were all about 0.4 eV too shallow (34 to 71% of their depth). HSE06's gaps of GaN and AlN are 8% too narrow, and the other hybrids' 5 to 16% too wide. Oxides' gaps may be further off.", "relaxation_energies": "Missed. 20 were too large by 0.17 eV on average (53% of the measured mean), as an offset and not a factor, and the other hybrids' were larger still. In GaN about 0.07 eV of that comes from how the measured ones are defined. Changes within a host were good to 28%, and those over 0.1 eV had the right sign in 96% of pairs. Ten phonon energies were 37% too low, largely as they leave out the ions beyond the cell.", "light": "Missed. All 16 energies were too low, by 0.45 eV on average (17%; DD-r²SCAN's missed by 12% and HISS's by 11%) and by up to 1.3 in ZnO, though changes over 0.2 eV within a host all had the right sign. Ten widths in GaN were within 11% on average, but their order was unreliable.", "cross_sections": "Missed badly. 30 of 44 got a value. The 16 that release under three times their relaxation energy were off by a median factor of 10, and by up to 10⁵. The other 14 were off by a median factor of about 6,000, and by up to 10¹⁰ or more, nearly all too low, as were all 7 at attractive centres.", "barriers": "Missed. The cross-sections' own had a value for only 11, which missed by 0.02 eV on average, or as much as their size. Of the 16 classical barriers on the curves, 8 were under 0.1 eV, and the rest were 0.12 to 2.3 eV. So a high barrier or a small cross-section here doesn't show that the real capture is slow."}, "known_error": "A random sample, of 69 levels of 25 defects, was repeated in HSE06 in a cell about twice as large, at one k-point. In gaps over 2 eV the levels moved by 0.3% of the gap on average, the relaxation energies by 1.5% of their mean and the barriers by 5% of theirs. In narrower gaps those were 1.3%, 7% and 27%, the last mostly in a few cases. Cross-sections typically moved under twofold, but at worst by over 10⁵ (in Ge). By the later, fuller set of those repeats, about one in nine distances between the minima, and one in seven Huang–Rhys factors, moved by 10% or more. Searching 26 crossings in all coordinates changed their barriers by about 20% of their mean, and lowered 5 by over 0.1 eV. In a small cell, VASP's HSE06 repeated 172 sums of the two relaxation energies to 0.3% of their mean in the wider gaps, and to 0.5% in the narrower. In one more it ended in another electronic state, and was 55% higher. A barrier that rests on an extended curve is rough. Searching 47 defects again, with three times the random moves, found a state that was over 0.1 eV lower at 5 of their 154 stable charges (3%), all in oxides.", "definitions": "Q is the mass-weighted distance along the straight line from the higher charge's minimum (x = 0) to the lower's (x = 1). A charge's relaxation energy is its energy at the other's structure above its own minimum. Its phonon energy is from the cell's curvature along Q about that minimum, and its Huang–Rhys factor counts the phonons in its relaxation. A barrier on the curves is the least classical energy at which the two states meet, with the carrier at its band's edge. Tunnelling or a crossing off the line can make a real activation energy far lower, and a repulsive centre's field adds to it. Marcus's is (released − λ)²/4λ, for the mean relaxation energy λ, where the two are within twofold. A capture is inverted if it releases more than the final charge's relaxation energy. Light's energies are vertical ones, between the level and that band's edge. They're given where they lie in the gap and both charges keep the carrier on the defect, and don't show that it glows. A width is at half height, for a Gaussian. It takes one vibration along the line for all those in the cell, and so is narrower than they would give wherever soft and stiff ones both take part. A cross-section is for direct capture by many phonons alone, into one final structure, and is the coefficient over √(3kT/m), with the density-of-states mass. It leaves out capture through excited or hydrogen-like states, other vibrations, Auger capture and light, so a real one can be far larger. The carrier is taken to be in its band, though many oxides trap holes by themselves. A host's atom between the sites, with an empty site beside it, has sometimes just swung aside by about 1 Å, with its bonds whole. A small v is a vacancy.", "notes_with_values_in_HSE06_unless_they_name_another_method": ["In this host HSE06 traps a hole with no defect, about 0.11 eV from its band's edge. So a defect binds one only by as much as its level is deeper than that.", "Some of these results are doubtful; see the notes after them."], "band_gap_eV": {"HSE06": 5.72, "DD-r²SCAN": 6.58, "HISS": 6.58, "r²SCAN": 4.59}, "level_above_valence_band_eV": {"HSE06": 1.3, "DD-r²SCAN": 1.6, "HISS": 1.59, "r²SCAN": 0.7}, "distance_between_the_minima_u½Å": {"HSE06": 1.98, "DD-r²SCAN": 1.96, "HISS": 1.93, "r²SCAN": 1.98}, "longest_move_of_an_atom_Å": {"HSE06": 0.1, "DD-r²SCAN": 0.1, "HISS": 0.1, "r²SCAN": 0.1}, "part_of_each_relaxation_energy_from_ions_beyond_the_cell_eV": 0.28, "states": [{"charge": 5, "net_spin_μB": 1, "structure_in_HSE06": "One Mo lies between the sites, with 7 O at 1.88 to 2.27 Å and 1 Hf at 2.59 Å.", "relaxation_energy_eV": {"HSE06": 0.95, "DD-r²SCAN": 0.97, "HISS": 1.02, "r²SCAN": 0.86}, "phonon_energy_meV": {"HSE06": 39, "DD-r²SCAN": 40, "HISS": 42, "r²SCAN": 36}, "Huang_Rhys_factor": {"HSE06": 21.0, "DD-r²SCAN": 21.0, "HISS": 21.0, "r²SCAN": 19.0}}, {"charge": 4, "net_spin_μB": 2, "structure_in_HSE06": "One Mo lies between the sites, with 7 O at 1.96 to 2.24 Å and 1 Hf at 2.58 Å.", "relaxation_energy_eV": {"HSE06": 0.97, "DD-r²SCAN": 1.0, "HISS": 1.05, "r²SCAN": 0.9}, "phonon_energy_meV": {"HSE06": 38, "DD-r²SCAN": 39, "HISS": 41, "r²SCAN": 36}, "Huang_Rhys_factor": {"HSE06": 22.0, "DD-r²SCAN": 22.0, "HISS": 22.0, "r²SCAN": 21.0}}], "electron_capture": {"reaction": "Mo_i(+5) + e⁻ → Mo_i(+4)", "centre": "attractive", "energy_released_eV": {"HSE06": 4.42, "DD-r²SCAN": 4.98, "HISS": 4.99, "r²SCAN": 3.88}, "barrier_rests_on_an_extended_curve_in": "r²SCAN", "barrier_on_the_curves_eV": {"HSE06": "over 2.5", "DD-r²SCAN": "over 2.5", "HISS": "over 2.5", "r²SCAN": "over 2.5"}, "Marcus's_barrier_eV": {"HSE06": "over 2.5", "DD-r²SCAN": "over 2.5", "HISS": "over 2.5", "r²SCAN": "over 2.5"}, "emitted_light_eV": {"HSE06": 3.44, "DD-r²SCAN": 3.98, "HISS": 3.93, "r²SCAN": 2.99}, "its_width_at_0_K_eV": {"HSE06": 0.53, "DD-r²SCAN": 0.54, "HISS": 0.56, "r²SCAN": 0.51}, "absorbed_light_that_frees_the_carrier_eV": {"HSE06": 5.36, "DD-r²SCAN": 5.96, "HISS": 6.01}, "doubts_on_the_cross_section": "In HSE06 the capture releases over three times its relaxation energy, where one vibration gives far too little, and other routes usually take over. An attractive centre often captures much faster through its hydrogen-like states.", "direct_multiphonon_cross_section_at_300_K_cm²": {"HSE06": "under 1e-24", "DD-r²SCAN": "under 1e-24", "HISS": "under 1e-24", "r²SCAN": "under 1e-24"}, "in_HSE06": {"coupling_eV_per_u½Å": 0.0018, "coupling_taken_at": "Mo_i(+4)", "Sommerfeld_factor_at_300_K": 52.0}}, "hole_capture": {"reaction": "Mo_i(+4) + h⁺ → Mo_i(+5)", "centre": "repulsive", "energy_released_eV": {"HSE06": 1.3, "DD-r²SCAN": 1.6, "HISS": 1.59, "r²SCAN": 0.7}, "barrier_on_the_curves_eV": {"HSE06": 0.04, "HISS": 0.08, "r²SCAN": 0.01}, "Marcus's_barrier_eV": {"HSE06": 0.03, "DD-r²SCAN": 0.09, "HISS": 0.07, "r²SCAN": 0.01}, "emitted_light_eV": {"HSE06": 0.36, "DD-r²SCAN": 0.62, "HISS": 0.57}, "absorbed_light_that_frees_the_carrier_eV": {"HSE06": 2.28, "DD-r²SCAN": 2.6, "HISS": 2.64, "r²SCAN": 1.6}, "doubts_on_the_cross_section": "A point charge overstates the repulsion of so heavy or weakly screened a carrier.", "direct_multiphonon_cross_section_at_300_K_cm²": {"HSE06": "under 1e-24", "DD-r²SCAN": "under 1e-24", "HISS": "under 1e-24", "r²SCAN": "under 1e-24"}, "in_HSE06": {"coupling_eV_per_u½Å": 0.0033, "coupling_taken_at": "Mo_i(+5)", "Sommerfeld_factor_at_300_K": 8.4e-10}}, "agreement_between_methods": {"the_level_lies": {"in the gap's lower half": "HSE06, DD-r²SCAN, HISS and r²SCAN"}, "the_lower_barrier_on_the_curves_is": {"the hole's": "HSE06, DD-r²SCAN, HISS and r²SCAN"}, "the_electron's_capture_is": {"inverted": "HSE06, DD-r²SCAN, HISS and r²SCAN"}, "the_hole's_capture_is": {"inverted": "HSE06, DD-r²SCAN and HISS", "not inverted": "r²SCAN"}, "range_of_λ_among_the_hybrids_as_percent_of_its_mean": 8}, "atoms_in_HSE06": {"orbital_that_takes_the_carrier": "By Löwdin's projections at x = 0.5 and one k-point, which can make like atoms differ, it has 60% on Mo1 (mostly d), 6% on O1 (mostly p), 6% on O3 (mostly p) and 6% on O2 (mostly p), and 1% on the half of the atoms that is furthest from the defect.", "bonds_and_near_distances_that_change_most_Å_from_+5_to_+4": ["O1–Mo1 1.884 → 1.977", "O5–Mo1 2.029 → 2.117", "O3–Mo1 1.939 → 2.015", "Hf2–O2 2.248 → 2.173", "O3–Hf3 2.230 → 2.156", "O4–Mo1 1.979 → 2.045"], "columns": "atom | place at x = 0, in Å from the defect's middle | move to x = 1, in Å | moments at x = 0 and 1, in μB | Bader charges likewise", "nearest_atoms": ["Mo1 | 0.00 0.00 0.00 | -0.03 -0.02 -0.06 | 0.65 1.33 | 2.49 2.18", "O1 | 1.18 1.39 -0.47 | 0.01 0.07 -0.06 | 0.04 0.09 | -1.23 -1.29", "O2 | 0.70 -1.10 -1.40 | 0.05 -0.04 -0.08 | 0.04 0.08 | -1.24 -1.29", "O3 | -1.48 1.12 0.58 | -0.04 0.05 0.03 | 0.03 0.07 | -1.28 -1.33", "O4 | 0.29 -1.70 0.97 | 0.01 -0.05 0.02 | 0.04 0.06 | -1.24 -1.29", "O5 | 0.69 0.56 1.82 | -0.02 0.01 0.02 | 0.02 0.03 | -1.27 -1.31", "O6 | -0.94 0.85 -1.75 | -0.01 0.01 -0.03 | 0.00 0.01 | -1.34 -1.36", "O7 | -1.87 -1.27 0.18 | 0.00 -0.01 0.00 | 0.01 0.02 | -1.36 -1.37", "Hf1 | -1.20 -0.47 2.24 | 0.02 0.02 -0.03 | 0.07 0.10 | 2.65 2.65", "Hf2 | 2.67 -0.02 -1.35 | -0.07 0.00 0.03 | 0.01 0.05 | 2.74 2.73", "Hf3 | -3.24 2.17 1.45 | 0.01 0.00 0.00 | 0.00 0.01 | 2.79 2.79"]}, "curves_in_HSE06": {"columns": "x | Q in u½Å | the cell's energy in eV above its own minimum, of Mo_i(+5) | of Mo_i(+4). Brackets mark a point that the curve leaves out, as one charge's electrons are changing their state there or before it, and a dash one that wasn't obtained.", "points": ["-1.84 | -3.65 | 2.612 | 5.889", "-1.37 | -2.72 | 1.410 | 4.056", "-0.91 | -1.81 | 0.609 | 2.603", "-0.45 | -0.90 | 0.146 | 1.478", "0.00 | 0.00 | 0.000 | 0.690", "0.25 | 0.49 | 0.043 | 0.385", "0.50 | 0.99 | 0.170 | 0.170", "0.75 | 1.48 | 0.377 | 0.042", "1.00 | 1.98 | 0.662 | 0.000", "1.46 | 2.88 | 1.368 | 0.136", "1.96 | 3.88 | 2.408 | 0.593", "2.48 | 4.91 | (3.319) | 1.392", "3.04 | 6.02 | – | 2.590"]}, "host_crystal": {"primitive_cell_Å": ["5.1136 0.0000 -0.0068", "0.0000 5.1816 0.0000", "-0.8647 0.0000 5.2237"], "supercell_matrix": [[-1, 2, -1], [1, 2, 1], [2, -1, -1]], "nearest_image_Å": 12.4, "means_over_directions_in_r²SCAN": {"optical_permittivity": 4.55, "static_permittivity": 17.6, "mean_longitudinal_optical_phonon_meV": 83}, "masses_of_one_band_and_valley_in_HSE06": {"electron": {"density_of_states": 1.6, "harmonic_mean": 1.3}, "hole": {"density_of_states": 3.1, "harmonic_mean": 2.7}}}, "notes_on_the_results": {"notes_with_values_in_HSE06_unless_they_name_another_method": ["In the search for starts Mo_i(+4) had another spin within 0.1 eV, so its spin is undecided.", "In HSE06, DD-r²SCAN, HISS and r²SCAN the charge correction of Mo_i(+5) is large or fits poorly, so the level is less sure.", "In HSE06, DD-r²SCAN, HISS and r²SCAN the charge correction of Mo_i(+4) is large or fits poorly, so the level is less sure."]}, "run_times": ["HSE06 relaxation and search for lower electronic states in our DFT code, 3 runs (145 atoms): 28 to 44 s each on one H200.", "HSE06 in our DFT code: both charges' relaxations, the points of both curves, and the searches for lower electronic states (145 atoms): 288 s on one H200.", "HSE06 relaxation of the perfect supercell, and band edges in the primitive cell, in our DFT code (144 atoms): 19 s on one H200.", "HSE06 electron–phonon couplings with the band edges in our DFT code (145 atoms): 186 s on one H200.", "DD-r²SCAN in our DFT code: both charges' relaxations, the points of both curves, and the searches for lower electronic states (145 atoms): 367 s on one H200.", "DD-r²SCAN relaxation of the perfect supercell, and band edges in the primitive cell, in our DFT code (144 atoms): 17 s on one H200.", "HISS in our DFT code: both charges' relaxations, the points of both curves, and the searches for lower electronic states (145 atoms): 442 s on one H200.", "HISS relaxation of the perfect supercell, and band edges in the primitive cell, in our DFT code (144 atoms): 49 s on one H200.", "r²SCAN in our DFT code: both charges' relaxations, the points of both curves, and the searches for lower electronic states (145 atoms): 1,320 s on 32 vCPUs (AMD EPYC).", "r²SCAN relaxation of the perfect supercell, and band edges in the primitive cell, in our DFT code (144 atoms): 20 s on 32 vCPUs (AMD EPYC)."]}